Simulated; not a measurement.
{"formula": "Ba6NiPdAu2", "space_group": "R3", "property": "orbital make-up of the electronic states", "method": {"name": "r²SCAN, with Löwdin's projections of the states", "program": "our DFT code", "known_error": "In our tests on 61 crystals, our DFT code and VASP agreed within 0.05 eV on a centre and 1 point on a share nine times in ten, but another choice of orbitals often changes a share by 10 to 60% of itself, and typically moves a centre by 0.1 eV, or by 0.3 for an early metal's d and 0.7 for a metal's p."}, "notes": ["Our DFT code projects the states on free atoms' orbitals, made orthogonal by Löwdin's method, and our own script averages over energy, so counts and shares are approximate.", "A shell's centre is the mean energy of the middle 80% of its filled states, over all its element's atoms, and its marks are the means around their 10% and 90% points. Its count includes its share of the bonds, so a formally empty shell has one too.", "Energies are from the Fermi level, and states are counted down to −12 eV, or −17 for Ba 5p. A shell may have gaps between its marks, so its centre is a mean and needn't be a level. Weight in a distant band can pull a mark far out, and the centre too.", "Densities of states are of both spins, and are converged to about 5%, except beside narrow peaks and in dips. Those at the Fermi level are averaged over about 0.1 eV, so beside a steep edge they take in its tail.", "The rest of the states lies in shells that aren't named, such as most elements' outer s, or in no orbital, as between the atoms. Most metals' empty p shells aren't projected on, so their neighbours' counts and shares take in part of that weight.", "The empty d shell of Ba is projected on for the shares, and not for the counts.", "The d shell of Ba is wide enough to take in part of the neighbours' states, so its weight at the Fermi level can be too high.", "These states are calculated without spin–orbit coupling, which would split Au 5d and Ba 5p."], "values": {"filled_shells": {"Ba 5p": {"electrons_per_atom": 6.0, "centre_eV": -14.22, "lower_mark_eV": -14.4, "upper_mark_eV": -14.1}, "Ni 3d": {"electrons_per_atom": 9.2, "centre_eV": -1.19, "lower_mark_eV": -1.3, "upper_mark_eV": -1.1}, "Pd 4d": {"electrons_per_atom": 9.7, "centre_eV": -2.7, "lower_mark_eV": -2.8, "upper_mark_eV": -2.6}, "Au 5d": {"electrons_per_atom": 9.8, "centre_eV": -4.75, "lower_mark_eV": -4.8, "upper_mark_eV": -4.7}}, "states_at_the_fermi_level_per_eV_per_atom": 0.47, "mean_states_per_eV_per_atom_in_ranges_from_the_fermi_level": {"−1.5 to 0 eV": 1.07, "−0.3 to 0 eV": 0.66, "0 to 0.3 eV": 0.6, "0 to 1.5 eV": 1.17}, "shares_at_the_fermi_level_percent": {"Ba 5d": 62, "Ni 3d": 3, "Pd 4d": 1, "Au 5d": 1, "the rest": 33}, "states_at_the_fermi_level_per_eV_per_atom_of_its_element": {"Ba 5d": 0.49, "Ni 3d": 0.15, "Pd 4d": 0.047, "Au 5d": 0.015}}, "structure": {"cell": {"a": 7.995, "c": 22.389}, "sites": [["Ba", "9b", 0.0014, 0.3572, 0], ["Ba", "9b", 0.0103, 0.6494, 0.4983], ["Ni", "3a", 0, 0, 0.7455], ["Pd", "3a", 0, 0, 0.2458], ["Au", "3a", 0, 0, 0.4248], ["Au", "3a", 0, 0, 0.9262]], "relaxed_in": "r²SCAN", "starting_structure": "a calculated one from the Alexandria database"}, "ground_state": {"method": "r²SCAN", "program": "our DFT code", "energy_above_hull_meV_per_atom": 87, "magnetic_order": "none"}, "notes_on_the_results": {"notes": ["Within 1.5 eV of the Fermi level the density of states, per eV and atom and averaged over about 0.1 eV, is highest (4.63) at −1.20 eV. It stays above half of that from −1.28 to −1.07 eV. Within 1.5 eV of the Fermi level it is lowest (0.091) at the lower end of that range."]}, "run_times": {"this_property": ["Our DFT code, r²SCAN single point with density of states, 2 runs (10 atoms, 6×6×6 k-mesh, 10×10×10 k-mesh for the density of states): 95 s to 1.8 min each on 16 vCPUs.", "Of these, the runs added for the analysis of the shells (methods run: r²SCAN) used 25 vCPU-minutes.", "Of these, the runs added for the analysis of the Fermi level (methods run: r²SCAN) used 29 vCPU-minutes.", "A calculation may also rest on runs that weren't added for it."]}}